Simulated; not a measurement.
{"material": "amorphous Y₀.₆Mg₀.₄O₁.₃ on 4H-SiC", "family": "amorphous insulators on GaN and silicon carbide", "design": {"channel": "4H-SiC", "host": "Y", "guest": "Mg", "share": 0.4, "nitrogen": 0}, "what": "one cell of amorphous Y₀.₆Mg₀.₄O₁.₃", "formula": "Mg19Y28O61", "method": "Quenched from the melt with the learned potential PET-MAD, which also gave the vibrations, and relaxed with its cell in r²SCAN (our DFT code). The gap with vibrations is from one snapshot, so its difference from the gap at rest is noisy. A gap is at Γ. It passes over one filled level for every 20 anions, and up to as many empty ones that are spread over fewer than ten atoms. The optical permittivity is from r²SCAN in VASP.", "check_against_measurements": {"summary": "Barriers for holes were compared with 18 photoemission values from three groups, mostly of simple oxides on GaN. A change of insulator within one group's values was 0.63 eV off, against 1.03 eV for predicting no change, but among the metal oxides alone it was hardly better than predicting no change. Barriers for electrons failed the same check (1.6 eV off, no better than no change), and oxynitrides, the interface's own dipole and the other properties are unchecked.", "properties": {"barrier for holes": {"bar": "missed, with an error in a change of 0.63 eV, where 0.5 was allowed and predicting no change gives 1.03", "least_change_taken_as_resolved": "0.65 eV"}}, "failed": {"barrier for electrons": "an error in a change of 1.63 eV, against a bar of 0.50 and 1.60 for predicting no change"}}, "known_limit": "Against 12 measured cases on GaN and SiC, ten of this method's conduction edges were within about 0.8 eV, as often high as low. MgO's was about 3 eV too low, and that of an oxide of Al and Ti 1.5 eV too high. So a change in the barrier for electrons between insulators was no better than predicting none.", "caveats": ["By our own rule, a cell is partly crystallised if its cations' strongest Bragg peak is over half a perfect crystal's. Glassy ones have 0.15 to 0.4 of it, and some lie between.", "The hybrid's gaps of these glasses can miss those of real films by about 2 eV either way. Silica's is 9.9 eV against a measured 8.9 (Afanas'ev and Stesmans, 2000), and MgO's barriers on GaN are 2.3 eV for holes and 0.1 for electrons, against a measured 1.2 and 2.8 (Supardan and colleagues, 2019)."], "quench_ps": 13.8, "partly_crystallised": false, "density_g_cm3": 4.338, "optical_permittivity_zz": 3.51, "gap_ev": {"r2scan": 3.769, "hse06": 4.74, "dielectric_dependent_pbe0": 5.785, "dielectric_dependent_pbe0_with_vibrations": 5.497}, "cations": {"Mg": {"anions_around": 4.474, "median_bond_angstrom": 2.013}, "Y": {"anions_around": 6.071, "median_bond_angstrom": 2.284}}, "largest_force_left_ev_angstrom": 0.03, "structure_from_learned_potential": {"lattice_angstrom": [[11.462, 0.0, 0.0], [0.0, 11.462, 0.0], [0.0, 0.0, 11.462]], "sites_fractional": [["O", 0.3818, 0.751, 0.5367], ["Mg", 0.498, 0.8492, 0.2524], ["O", 0.8551, 0.7872, 0.4776], ["O", 0.6669, 0.3627, 0.0989], ["Y", 0.245, 0.3754, 0.4473], ["Mg", 0.4652, 0.6319, 0.1417], ["O", 0.4373, 0.3733, 0.4812], ["Y", 0.214, 0.5642, 0.2132], ["Mg", 0.6712, 0.0473, 0.393], ["O", 0.4611, 0.2016, 0.6616], ["O", 0.6097, 0.5983, 0.0471], ["Y", 0.4773, 0.5744, 0.4463], ["Y", 0.8181, 0.0065, 0.8277], ["Y", 0.9755, 0.4368, 0.4464], ["O", 0.2386, 0.3035, 0.629], ["O", 0.6386, 0.666, 0.7832], ["Mg", 0.4503, 0.9076, 0.5225], ["Mg", 0.9032, 0.2053, 0.4719], ["O", 0.8353, 0.5931, 0.3249], ["O", 0.3748, 0.9583, 0.2411], ["O", 0.3133, 0.7237, 0.1469], ["O", 0.144, 0.4379, 0.0783], ["O", 0.6674, 0.9168, 0.9215], ["O", 0.5816, 0.9028, 0.4053], ["O", 0.0857, 0.9676, 0.3703], ["Mg", 0.9407, 0.4668, 0.7069], ["Y", 0.206, 0.6806, 0.5028], ["O", 0.128, 0.5169, 0.5657], ["O", 0.9098, 0.3563, 0.0933], ["O", 0.08, 0.0718, 0.6014], ["O", 0.6099, 0.45, 0.324], ["O", 0.1551, 0.8918, 0.8522], ["O", 0.8674, 0.5399, 0.5667], ["Y", 0.4404, 0.1286, 0.2577], ["Y", 0.7142, 0.5282, 0.8894], ["Y", 0.0971, 0.046, 0.9676], ["Y", 0.0761, 0.2299, 0.7156], ["O", 0.178, 0.1888, 0.077], ["O", 0.8895, 0.8656, 0.7129], ["O", 0.9065, 0.6181, 0.7879], ["Y", 0.5861, 0.2382, 0.9619], ["O", 0.9656, 0.1422, 0.8603], ["Mg", 0.7635, 0.2978, 0.7008], ["Y", 0.2425, 0.4788, 0.7329], ["O", 0.1125, 0.8179, 0.6071], ["O", 0.9094, 0.9268, 0.9827], ["O", 0.6562, 0.0896, 0.2239], ["O", 0.8548, 0.6087, 0.0375], ["Y", 0.7858, 0.6969, 0.6447], ["Mg", 0.8737, 0.2564, 0.949], ["O", 0.619, 0.3712, 0.83], ["Y", 0.5055, 0.3829, 0.677], ["Y", 0.9623, 0.7774, 0.0716], ["Mg", 0.5203, 0.3965, 0.1838], ["O", 0.6505, 0.6471, 0.5074], ["O", 0.4443, 0.7884, 0.9184], ["Y", 0.2556, 0.7687, 0.9661], ["Y", 0.0503, 0.7469, 0.7777], ["O", 0.3803, 0.4816, 0.1427], ["Mg", 0.352, 0.1988, 0.7894], ["O", 0.4544, 0.2513, 0.1127], ["O", 0.0868, 0.67, 0.9704], ["Y", 0.7782, 0.2369, 0.1986], ["Y", 0.9612, 0.9304, 0.5434], ["O", 0.5453, 0.1578, 0.42], ["O", 0.2992, 0.5564, 0.3856], ["O", 0.8419, 0.0521, 0.4298], ["Y", 0.2234, 0.9702, 0.6814], ["Mg", 0.1681, 0.1045, 0.4426], ["O", 0.8748, 0.8465, 0.2349], ["O", 0.7224, 0.1309, 0.7203], ["Mg", 0.9461, 0.7234, 0.3484], ["O", 0.0601, 0.2441, 0.409], ["O", 0.8488, 0.3889, 0.8416], ["O", 0.1055, 0.4403, 0.3102], ["Mg", 0.3973, 0.1817, 0.5107], ["Mg", 0.7353, 0.499, 0.4602], ["Y", 0.45, 0.7157, 0.7267], ["Mg", 0.5619, 0.0826, 0.7105], ["Mg", 0.5034, 0.9409, 0.8748], ["Mg", 0.6092, 0.7617, 0.9833], ["O", 0.7494, 0.1481, 0.9973], ["O", 0.6297, 0.8312, 0.1467], ["O", 0.0802, 0.4146, 0.8053], ["Y", 0.297, 0.3366, 0.0307], ["Mg", 0.9408, 0.0017, 0.291], ["O", 0.5243, 0.6841, 0.2943], ["O", 0.3543, 0.3595, 0.851], ["Y", 0.9992, 0.4932, 0.9643], ["O", 0.6683, 0.3787, 0.5759], ["O", 0.3192, 0.0231, 0.5237], ["O", 0.2091, 0.1158, 0.8111], ["O", 0.297, 0.2038, 0.364], ["Mg", 0.5944, 0.3176, 0.4359], ["Y", 0.2092, 0.8723, 0.2531], ["O", 0.1294, 0.8878, 0.0895], ["O", 0.4863, 0.9201, 0.6979], ["O", 0.9244, 0.3078, 0.6127], ["Y", 0.7441, 0.9714, 0.0962], ["O", 0.4799, 0.1062, 0.8731], ["O", 0.8244, 0.3283, 0.3672], ["Y", 0.7538, 0.5194, 0.1699], ["Y", 0.0618, 0.28, 0.1994], ["Y", 0.6996, 0.7594, 0.3554], ["O", 0.4134, 0.5443, 0.6501], ["O", 0.9314, 0.1256, 0.1793], ["O", 0.2512, 0.673, 0.7823], ["O", 0.1142, 0.7107, 0.3244]]}, "structure_after_r2scan": {"lattice_angstrom": [[11.421, -0.16, 0.109], [-0.16, 11.536, -0.14], [0.109, -0.14, 11.413]], "sites_fractional": [["O", 0.3869, 0.7531, 0.5293], ["Mg", 0.5077, 0.8413, 0.2472], ["O", 0.8638, 0.7786, 0.483], ["O", 0.6631, 0.3806, 0.1006], ["Y", 0.2479, 0.3729, 0.4488], ["Mg", 0.4579, 0.6282, 0.128], ["O", 0.4406, 0.3733, 0.4812], ["Y", 0.2135, 0.5592, 0.2188], ["Mg", 0.6715, 0.0511, 0.3887], ["O", 0.4669, 0.2089, 0.6617], ["O", 0.5957, 0.6093, 0.0263], ["Y", 0.4824, 0.5702, 0.4425], ["Y", 0.8185, 0.0075, 0.8207], ["Y", 0.977, 0.4222, 0.4545], ["O", 0.2431, 0.3012, 0.63], ["O", 0.6385, 0.6748, 0.7852], ["Mg", 0.4488, 0.9133, 0.5159], ["Mg", 0.8984, 0.1948, 0.4773], ["O", 0.8245, 0.5949, 0.3229], ["O", 0.3798, 0.9465, 0.246], ["O", 0.3116, 0.7178, 0.143], ["O", 0.1484, 0.4391, 0.0775], ["O", 0.6632, 0.9291, 0.9097], ["O", 0.5833, 0.9031, 0.4], ["O", 0.0853, 0.9659, 0.3689], ["Mg", 0.9444, 0.4668, 0.7102], ["Y", 0.2107, 0.6751, 0.5102], ["O", 0.1303, 0.5092, 0.5712], ["O", 0.9227, 0.3393, 0.0892], ["O", 0.0823, 0.0702, 0.6048], ["O", 0.6113, 0.4448, 0.3295], ["O", 0.1554, 0.8921, 0.8527], ["O", 0.873, 0.5383, 0.5658], ["Y", 0.4422, 0.1211, 0.2589], ["Y", 0.7188, 0.5346, 0.8899], ["Y", 0.094, 0.0425, 0.9681], ["Y", 0.0778, 0.2287, 0.7187], ["O", 0.177, 0.1838, 0.0792], ["O", 0.8923, 0.8628, 0.7133], ["O", 0.8999, 0.6181, 0.7901], ["Y", 0.586, 0.2484, 0.9621], ["O", 0.9676, 0.1389, 0.8601], ["Mg", 0.7608, 0.3025, 0.7038], ["Y", 0.2434, 0.4794, 0.7363], ["O", 0.1169, 0.8178, 0.6066], ["O", 0.9054, 0.9282, 0.9812], ["O", 0.6531, 0.0994, 0.2225], ["O", 0.8466, 0.6028, 0.0431], ["Y", 0.789, 0.6945, 0.6489], ["Mg", 0.8763, 0.2549, 0.9437], ["O", 0.6227, 0.3742, 0.8267], ["Y", 0.5062, 0.3913, 0.679], ["Y", 0.9516, 0.7773, 0.0686], ["Mg", 0.513, 0.3871, 0.1967], ["O", 0.6505, 0.6504, 0.5118], ["O", 0.4377, 0.7981, 0.9087], ["Y", 0.2508, 0.7696, 0.965], ["Y", 0.05, 0.7464, 0.7771], ["O", 0.3815, 0.4757, 0.1497], ["Mg", 0.3541, 0.2037, 0.789], ["O", 0.452, 0.2469, 0.1161], ["O", 0.0795, 0.6709, 0.9674], ["Y", 0.7768, 0.253, 0.1956], ["Y", 0.9678, 0.9261, 0.5422], ["O", 0.5444, 0.1557, 0.4235], ["O", 0.3031, 0.5531, 0.3877], ["O", 0.839, 0.0387, 0.4353], ["Y", 0.226, 0.9727, 0.6825], ["Mg", 0.1683, 0.103, 0.4439], ["O", 0.8797, 0.8354, 0.2417], ["O", 0.7282, 0.1321, 0.7148], ["Mg", 0.9494, 0.7116, 0.3489], ["O", 0.0572, 0.2346, 0.4121], ["O", 0.8505, 0.3901, 0.8467], ["O", 0.1073, 0.4303, 0.3139], ["Mg", 0.3962, 0.1861, 0.5135], ["Mg", 0.7397, 0.5029, 0.4581], ["Y", 0.4527, 0.7227, 0.7191], ["Mg", 0.5641, 0.09, 0.7065], ["Mg", 0.4988, 0.9512, 0.8702], ["Mg", 0.6048, 0.7695, 0.9629], ["O", 0.7447, 0.1578, 0.9951], ["O", 0.631, 0.8392, 0.1292], ["O", 0.0807, 0.4148, 0.8097], ["Y", 0.2961, 0.333, 0.0327], ["Mg", 0.9389, 0.996, 0.2918], ["O", 0.5498, 0.6708, 0.2762], ["O", 0.3562, 0.3648, 0.8528], ["Y", 0.9968, 0.4887, 0.9735], ["O", 0.671, 0.3858, 0.5797], ["O", 0.3187, 0.0256, 0.522], ["O", 0.21, 0.1186, 0.8133], ["O", 0.2984, 0.2021, 0.3643], ["Mg", 0.6017, 0.3143, 0.4413], ["Y", 0.2081, 0.8661, 0.2553], ["O", 0.1266, 0.885, 0.0921], ["O", 0.4822, 0.9287, 0.6924], ["O", 0.9265, 0.3052, 0.6171], ["Y", 0.7413, 0.9856, 0.0887], ["O", 0.479, 0.1152, 0.8721], ["O", 0.8208, 0.3158, 0.3774], ["Y", 0.7097, 0.5556, 0.1757], ["Y", 0.0599, 0.2689, 0.2032], ["Y", 0.7104, 0.7677, 0.3696], ["O", 0.4128, 0.5489, 0.6461], ["O", 0.9188, 0.1197, 0.1853], ["O", 0.2475, 0.6747, 0.7764], ["O", 0.1194, 0.7042, 0.333]]}, "run_times": ["r²SCAN and HSE06 on the channel's crystal in our DFT code (8 atoms): 8 s on 16 vCPUs (Intel Xeon).", "melt, quench and vibrations of the glass with PET-MAD, 6 runs (108 atoms): 1,832 to 1,926 s each on 4 vCPUs (AMD EPYC).", "r²SCAN relaxation of the glass in our DFT code, 6 runs (108 atoms): 109 to 269 s each on 16 vCPUs (AMD EPYC, Intel Xeon).", "levels of the glass in our DFT code, once with HSE06 and twice with dielectric-dependent PBE0, 6 runs (108 atoms): 342 to 834 s each on 16 vCPUs (AMD EPYC, Intel Xeon).", "melt and quench of the insulator on the channel with PET-MAD, 10 runs (279 atoms): 917 to 1,557 s each on 16 vCPUs (AMD EPYC, Intel Xeon).", "r²SCAN relaxation of the stack in our DFT code, 10 runs (375 atoms): 253 to 888 s each on 16 vCPUs (AMD EPYC, Intel Xeon)."]}